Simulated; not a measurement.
{"formula": "BiCd2HfO6", "space_group": "R3", "property": "orbital make-up of the electronic states", "method": {"name": "r²SCAN, with Löwdin's projections of the states", "program": "our DFT code", "known_error": "In our tests on 61 crystals, our DFT code and VASP agreed within 0.05 eV on a centre and 1 point on a share nine times in ten, but another choice of orbitals often changes a share by 10 to 60% of itself, and typically moves a centre by 0.1 eV, or by 0.3 for an early metal's d and 0.7 for a metal's p."}, "notes": ["Our DFT code projects the states on free atoms' orbitals, made orthogonal by Löwdin's method, and our own script averages over energy, so counts and shares are approximate.", "A shell's centre is the mean energy of the middle 80% of its filled states, over all its element's atoms, and its marks are the means around their 10% and 90% points. Its count includes its share of the bonds, so a formally empty shell has one too.", "What a shell has below the lowest energy that is counted, as in the 2s bands of N, O and F, is left out, so its count can be short.", "In our tests against measurement (in arXiv:1505.05245 and arXiv:2007.11150), r²SCAN put the d states of Zn and Cd 1.6 to 3.2 eV too high.", "Energies are from the Fermi level, and states are counted down to −12 eV, or −17 for Bi 6s and Cd 4d. A shell may have gaps between its marks, so its centre is a mean and needn't be a level. Weight in a distant band can pull a mark far out, and the centre too.", "Densities of states are of both spins, and are converged to about 5%, except beside narrow peaks and in dips. Those at the Fermi level are averaged over about 0.1 eV, so beside a steep edge they take in its tail.", "The rest of the states lies in shells that aren't named, such as most elements' outer s, or in no orbital, as between the atoms. Most metals' empty p shells aren't projected on, so their neighbours' counts and shares take in part of that weight.", "These states are calculated without spin–orbit coupling, which would split Bi 6p and Hf 5d.", "The remaining notes are on the crystal's structure and ground state.", "Without a U, r²SCAN can turn an insulating oxide or halide with moments into a metal.", "r²SCAN can give a metal moments that are too large, or that the real one lacks, and can choose the wrong order."], "caution": "The crystal's structure or ground state is in some doubt; see the notes after the results.", "values": {"filled_shells": {"Bi 6s": {"electrons_per_atom": 1.5, "centre_eV": -8.92, "lower_mark_eV": -10.3, "upper_mark_eV": -0.5}, "Bi 6p": {"electrons_per_atom": 1.2, "centre_eV": -4.93, "lower_mark_eV": -6.7, "upper_mark_eV": -3.1}, "Cd 4d": {"electrons_per_atom": 9.9, "centre_eV": -7.58, "lower_mark_eV": -7.9, "upper_mark_eV": -6.1}, "Hf 5d": {"electrons_per_atom": 1.7, "centre_eV": -4.25, "lower_mark_eV": -6.3, "upper_mark_eV": -2.3}, "O 2p": {"electrons_per_atom": 5.1, "centre_eV": -3.25, "lower_mark_eV": -6.0, "upper_mark_eV": -1.7}}, "states_at_the_fermi_level_per_eV_per_atom": 0.15, "mean_states_per_eV_per_atom_in_ranges_from_the_fermi_level": {"−1.5 to 0 eV": 0.097, "−0.3 to 0 eV": 0.23, "0 to 0.3 eV": 0.16, "0 to 1.5 eV": 0.067}, "shares_at_the_fermi_level_percent": {"O 2p": 64, "Bi 6s": 24, "Hf 5d": 5, "Cd 4d": 1, "the rest": 7}, "states_at_the_fermi_level_per_eV_per_atom_of_its_element": {"Bi 6s": 0.37, "Bi 6p": 0.004, "Cd 4d": 0.006, "Hf 5d": 0.078, "O 2p": 0.16}}, "structure": {"cell": {"a": 5.664, "c": 14.729}, "sites": [["Bi", "3a", 0, 0, 0], ["Cd", "3a", 0, 0, 0.2232], ["Cd", "3a", 0, 0, 0.7232], ["Hf", "3a", 0, 0, 0.5012], ["O", "9b", 0.0057, 0.6244, 0.7676], ["O", "9b", 0.024, 0.2974, 0.5968]], "relaxed_in": "r²SCAN", "starting_structure": "a calculated one from the Alexandria database"}, "ground_state": {"method": "r²SCAN", "program": "our DFT code", "energy_above_hull_meV_per_atom": 70, "magnetic_order": "ferromagnetic", "kind_of_order_is_decided_in_this_method": false}, "notes_on_the_results": {"notes": ["Within 1.5 eV of the Fermi level the density of states, per eV and atom and averaged over about 0.1 eV, is highest (0.61) at the lower end of that range. Within 1.5 eV of the Fermi level it is lowest (0.000) at the upper end of that range.", "The remaining notes are on the crystal's structure and ground state.", "The magnetic order is undecided, since no order with opposed spins was tried.", "By the formula's charges, its Bi has a partly filled s shell, so in the real crystal those ions may split into two valences, and have no moments. In our tests the lowest forms of BaBiO₃, SrBiO₃ and BiO₂ had two Bi sites and no moments."]}, "run_times": {"this_property": ["Our DFT code, r²SCAN single point with density of states (10 atoms, 8×8×8 k-mesh, 14×14×14 k-mesh for the density of states, spin-polarised): 2.4 min on 16 vCPUs (Intel Xeon)."]}}